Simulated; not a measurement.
{"formula": "Nb4RhPt3", "space_group": "C2/m", "property": "orbital make-up of the electronic states", "method": {"name": "r²SCAN, with Löwdin's projections of the states", "program": "our DFT code", "known_error": "In our tests on 61 crystals, our DFT code and VASP agreed within 0.05 eV on a centre and 1 point on a share nine times in ten, but another choice of orbitals often changes a share by 10 to 60% of itself, and typically moves a centre by 0.1 eV, or by 0.3 for an early metal's d and 0.7 for a metal's p."}, "notes": ["Our DFT code projects the states on free atoms' orbitals, made orthogonal by Löwdin's method, and our own script averages over energy, so counts and shares are approximate.", "A shell's centre is the mean energy of the middle 80% of its filled states, over all its element's atoms, and its marks are the means around their 10% and 90% points. Its count includes its share of the bonds, so a formally empty shell has one too.", "Energies are from the Fermi level, and states are counted down to −12 eV, or −17 for Nb 4d. A shell may have gaps between its marks, so its centre is a mean and needn't be a level. Weight in a distant band can pull a mark far out, and the centre too.", "Densities of states are of both spins, and are converged to about 5%, except beside narrow peaks and in dips. Those at the Fermi level are averaged over about 0.1 eV, so beside a steep edge they take in its tail.", "The rest of the states lies in shells that aren't named, such as most elements' outer s, or in no orbital, as between the atoms. Most metals' empty p shells aren't projected on, so their neighbours' counts and shares take in part of that weight.", "These states are calculated without spin–orbit coupling, which would split Pt 5d."], "structure": {"cell": {"a": 9.036, "b": 3.971, "c": 7.946, "beta": 116.09}, "sites": [["Nb", "4i", 0.2481, 0, 0.3725], ["Nb", "4i", 0.252, 0, 0.8774], ["Rh", "2a", 0, 0, 0], ["Pt", "2c", 0, 0, 0.5], ["Pt", "4i", 0.4997, 0, 0.7499]], "relaxed_in": "r²SCAN", "starting_structure": "a calculated one from the Open Quantum Materials Database"}, "values": {"filled_shells": {"Nb 4d": {"electrons_per_atom": 4.2, "centre_eV": -2.51, "lower_mark_eV": -5.6, "upper_mark_eV": -0.4}, "Rh 4d": {"electrons_per_atom": 8.2, "centre_eV": -2.97, "lower_mark_eV": -5.1, "upper_mark_eV": -1.3}, "Pt 5d": {"electrons_per_atom": 8.8, "centre_eV": -4.17, "lower_mark_eV": -5.8, "upper_mark_eV": -2.0}}, "states_at_the_fermi_level_per_eV_per_atom": 0.58, "mean_states_per_eV_per_atom_in_ranges_from_the_fermi_level": {"−1.5 to 0 eV": 0.9, "−0.3 to 0 eV": 0.69, "0 to 0.3 eV": 0.54, "0 to 1.5 eV": 0.73}, "shares_at_the_fermi_level_percent": {"Nb 4d": 68, "Pt 5d": 13, "Rh 4d": 7, "the rest": 11}, "states_at_the_fermi_level_per_eV_per_atom_of_its_element": {"Nb 4d": 0.8, "Rh 4d": 0.32, "Pt 5d": 0.21}}, "ground_state": {"method": "r²SCAN", "program": "our DFT code", "energy_above_hull_meV_per_atom": 0, "magnetic_order": "none"}, "notes_on_the_results": {"notes": ["Within 1.5 eV of the Fermi level the density of states, per eV and atom and averaged over about 0.1 eV, is highest (1.28) at −1.30 eV. Within 1.5 eV of the Fermi level it is lowest (0.53) at +0.15 eV."]}, "run_times": {"this_property": ["Our DFT code, r²SCAN single point with density of states (8 atoms, 10×10×10 k-mesh, 19×19×19 k-mesh for the density of states): 84 s on 16 vCPUs (AMD EPYC)."]}}